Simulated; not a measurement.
{"formula": "SrCa2BiN", "space_group": "P4/mmm", "property": "dielectric response", "method": {"name": "r²SCAN perturbation theory for the field, and r²SCAN+rVV10 finite displacements for the vibrations, at 0 K", "program": "dft", "known_error": "In our tests against measurements, in r²SCAN, electronic permittivities of main-group and closed-shell compounds were typically 4% too high (65 crystals), and static ones from 20 to 40 were 16% off (20, mostly measured at room temperature)."}, "notes": ["In our tests on crystals that have gaps under 1.5 eV and no Pb or Bi, the electronic permittivity was up to 40% off.", "The indices and the reflectance, at normal incidence, hold well below the gap and above the vibrations, and the polarisability is by Clausius and Mossotti's relation. A single permittivity is a mean over directions, and the single index and the reflectance follow from the mean electronic permittivity. The principal indices are listed lowest first, and the birefringence is their spread.", "Tensors have x along a and y in the plane of a and b, and a Born tensor is that of the atom at its site's listed position, with a row for each direction of the field.", "The listed frequencies are harmonic, at Γ and transverse, with each degenerate set given once. Stability away from Γ wasn't calculated.", "The remaining notes are on the crystal's structure and ground state.", "The ground state's two gaps alone don't show whether spin–orbit coupling has inverted the bands.", "Without spin–orbit coupling, the gap in r²SCAN+rVV10 of a compound of Pb, Bi or Po can be far wider than the real one, as it is in PbTe and Bi₂Te₃.", "With spin–orbit coupling a gap in r²SCAN+rVV10 is usually too narrow, unless the bands are inverted, so it needn't be nearer the real one than the gap without."], "caution": "Some of these results are doubtful; see the notes after them.", "values": {"static_permittivity": 26.7, "electronic_permittivity": 9.88, "ionic_permittivity": 16.9, "refractive_index": 3.14, "principal_refractive_indices": [3.081, 3.081, 3.265], "birefringence": 0.184, "reflectance_below_the_gap": 0.268, "electronic_polarisability_Å3_per_formula_unit": 22.1, "static_permittivity_tensor": [[24.3, 0, 0], [0, 24.3, 0], [0, 0, 31.7]], "electronic_permittivity_tensor": [[9.49, 0, 0], [0, 9.49, 0], [0, 0, 10.7]], "born_charges_e": [{"site": "Sr", "mean": 2.31, "tensor": [[2.37, 0, 0], [0, 2.37, 0], [0, 0, 2.21]]}, {"site": "Ca", "mean": 2.53, "tensor": [[2.4, 0, 0], [0, 2.45, 0], [0, 0, 2.75]]}, {"site": "Bi", "mean": -3.07, "tensor": [[-2.95, 0, 0], [0, -2.95, 0], [0, 0, -3.31]]}, {"site": "N", "mean": -4.31, "tensor": [[-4.27, 0, 0], [0, -4.27, 0], [0, 0, -4.39]]}], "infrared_active_frequencies_cm-1": [74, 97, 119, 198, 227, 270, 319], "permittivity_that_each_adds": [4.72, 4.0, 0.18, 0.21, 0.15, 5.51, 2.09], "other_optical_frequencies_cm-1": [132], "highest_polar_longitudinal_frequency_cm-1": 407}, "structure": {"cell": {"a": 4.905, "c": 5.155}, "sites": [["Sr", "1a", 0, 0, 0], ["Ca", "2e", 0, 0.5, 0.5], ["Bi", "1c", 0.5, 0.5, 0], ["N", "1b", 0, 0, 0.5]], "relaxed_in": "r²SCAN+rVV10", "starting_structure": "a calculated one from the Alexandria database"}, "ground_state": {"method": "r²SCAN+rVV10", "program": "dft", "energy_above_hull_meV_per_atom": 20, "magnetic_order": "none"}, "notes_on_the_results": {"notes": ["The least direct gap is only 0.48 eV in r²SCAN+rVV10, whose gaps are usually too narrow, and spin–orbit coupling is left out, so the electronic permittivity and the figures that follow from it may be far off.", "Of the 16.9 that the ions add to the mean permittivity, 5.51 comes from the vibration at 270 cm⁻¹ (kinetic energy 92% N), 4.72 from that at 74 cm⁻¹ (46% Bi, 28% Sr and 25% Ca) and 4.00 from that at 97 cm⁻¹ (46% Ca and 42% Bi). The polar vibrations' mean frequency, weighted by what each adds and taken over inverse squares, is 110 cm⁻¹.", "The lowest optical vibration's kinetic energy is 46% Bi, 28% Sr and 25% Ca, and the highest one's 95% N.", "Spin–orbit coupling more than halves the gap in r²SCAN+rVV10, so these values, which leave it out, may be far off.", "The structure's symmetry forbids piezoelectricity."]}, "run_times": {"this_property": ["r²SCAN+rVV10 finite-difference Γ-point phonons with their ground state (5 atoms, 320 k-points): 28 s on 16 vCPUs (AMD EPYC).", "r²SCAN DFPT permittivity and Born charges with their ground state (5 atoms, 320 k-points, 3,211-point k-mesh for the density and further k-points of its own for the field's response): 25 s on 16 vCPUs (AMD EPYC).", "Together these used 14 vCPU-minutes."]}}